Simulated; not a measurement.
{"formula": "Cs3MnBr7", "space_group": "P4/mbm", "property": "electric field gradients and quadrupole couplings", "method": {"name": "r²SCAN+U+rVV10 (U = 1.7 eV on Mn)", "program": "dft", "known_error": "In our tests on 74 crystals, none a known magnet or with a U, 83 quadrupole couplings lay typically 10% from the measured ones, but small ones can be far off, and in four salts with nearly degenerate d orbitals Fe's Mössbauer splittings were mostly 1.6 to 3 times too large."}, "notes": ["The gradients are for atoms at rest. Vzz is the tensor's principal value of largest size. A coupling is the size of eQVzz/h, for the isotope's tabulated quadrupole moment Q (Stone, IAEA, INDC(NDS)-0833, 2021). A site's number counts its element's sites in the structure's order.", "The gradients are those of the magnetic state, whose order, uneven filling of the orbitals or slight distortion can give a site a gradient or an asymmetry that the structure's symmetry forbids. Where it makes a site's atoms differ, the largest is given. An NQR line leaves out the hyperfine field of that order, which would split it.", "The remaining notes are on the crystal's structure and ground state.", "In our tests on five chlorides and bromides, the gap in r²SCAN with a U was up to 1.5 eV too narrow.", "r²SCAN+U+rVV10 can choose the wrong magnetic order, or give one to a crystal that really has none."], "caution": "Some of these results are doubtful; see the notes after them.", "values": {"sites": {"Cs1": {"Vzz_1e21_V_per_m2": -3.99, "asymmetry": 0.0, "isotope": "133Cs", "quadrupole_coupling_size_MHz": 0.331, "highest_NQR_line_MHz": 0.071}, "Cs2": {"Vzz_1e21_V_per_m2": 1.59, "asymmetry": 0.99, "isotope": "133Cs", "quadrupole_coupling_size_MHz": 0.132, "highest_NQR_line_MHz": 0.025}, "Mn": {"Vzz_1e21_V_per_m2": -1.44, "asymmetry": 0.13, "isotope": "55Mn", "quadrupole_coupling_size_MHz": 11.5, "highest_NQR_line_MHz": 3.45}, "Br1": {"Vzz_1e21_V_per_m2": -0.21, "asymmetry": 0.0, "Vzz_axis": "along c (towards a neighbouring Cs)", "isotope": "79Br", "quadrupole_coupling_size_MHz": 1.6, "highest_NQR_line_MHz": 0.801}, "Br2": {"Vzz_1e21_V_per_m2": 40.8, "asymmetry": 0.01, "Vzz_axis": "at right angles to c (towards a neighbouring Mn)", "isotope": "79Br", "quadrupole_coupling_size_MHz": 305, "highest_NQR_line_MHz": 152}, "Br3": {"Vzz_1e21_V_per_m2": 41.2, "asymmetry": 0.03, "Vzz_axis": "towards a neighbouring Mn", "isotope": "79Br", "quadrupole_coupling_size_MHz": 307, "highest_NQR_line_MHz": 154}}}, "structure": {"cell": {"a": 10.298, "c": 7.451}, "sites": [["Cs", "2a", 0, 0, 0], ["Cs", "4h", 0.1763, 0.6763, 0.5], ["Mn", "2d", 0, 0.5, 0], ["Br", "2b", 0, 0, 0.5], ["Br", "4g", 0.1698, 0.6698, 0], ["Br", "8k", 0.3806, 0.8806, 0.2358]], "relaxed_in": "r²SCAN+U+rVV10 (U = 1.7 eV on Mn)", "starting_structure": "a calculated one from the Alexandria database"}, "ground_state": {"method": "r²SCAN+U+rVV10", "program": "dft", "energy_above_hull_meV_per_atom": 67, "magnetic_order": "ferromagnetic"}, "notes_on_the_results": {"notes": ["By Löwdin's projections, Br1's p orbital along the axis of Vzz holds 1.83 electrons, and the two across it 1.83 each on average; Br2's p orbital along the axis of Vzz holds 1.57 electrons, and the two across it 1.88 each on average; Br3's p orbital along the axis of Vzz holds 1.56 electrons, and the two across it 1.88 each on average. These counts move charge from anions to cations, so they compare only between sites with like neighbours, and to about 0.03 electron. In our tests such counts followed large changes of a gradient, but not always those of about 10%.", "Where the asymmetry is near 1, Vzz's sign and axis say little.", "The remaining notes are on the crystal's structure and ground state.", "The electrons with a U may settle in several states, and this is the lowest that a search found in this cell."]}, "run_times": {"this_property": ["r²SCAN+U+rVV10 single point with electric field gradients (22 atoms, 72 k-points, spin-polarised): 67 s on 16 vCPUs (Intel Xeon).", "r²SCAN+U+rVV10 single point (22 atoms, 72 k-points, spin-polarised): 91 s on 16 vCPUs (Intel Xeon).", "Together these used 42 vCPU-minutes."]}}